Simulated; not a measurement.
{"formula": "BaFe12O19", "space_group": "P6_3/mmc", "property": "the band gap in LAK, TASK, mTASK or HLE17, semilocal stand-ins for a hybrid", "method": {"name": "a meta-GGA made for gaps, starting from the crystal as relaxed in r²SCAN+U (U = 2.5 eV on Fe)", "program": "VASP 6.6.1", "settings": {"functional": "HLE17"}, "run_in": "HLE17", "in_general": "Each meta-GGA is self-consistent on the ground state's structure and magnetic order, without spin–orbit coupling. Against measured gaps, our mean signed errors for s–p semiconductors and for insulators over 4.5 eV were: TASK +0.1 and −0.5 eV, mTASK +0.4 and +0.5, LAK −0.2 and −2.4, HLE17 −0.3 and −1.7, and r²SCAN −0.6 and −2.5. All were low for oxides with empty d shells, and TASK averaged −0.7 in oxides and fluorides. VASP gives the levels, and our own scripts find the band edges. Any check in GPAW calls Libxc through a wrapper of our own for LAK and HLE17, and makes some of its PAW files afresh.", "caveats": ["HLE17's authors scaled its exchange and correlation empirically, partly to match semiconductors' measured band gaps, and this crystal may have been among those used."]}, "structure": {"cell": {"a": 5.912, "c": 23.184}, "sites": [["Ba", "2c", "1/3", "2/3", 0.25], ["Fe", "2a", 0, 0, 0], ["Fe", "2b", 0, 0, 0.25], ["Fe", "4f", "1/3", "2/3", 0.5273], ["Fe", "4f", "1/3", "2/3", 0.6904], ["Fe", "12k", 0.1686, 0.3372, 0.1083], ["O", "4e", 0, 0, 0.1514], ["O", "4f", "1/3", "2/3", 0.0548], ["O", "6h", 0.818, 0.636, 0.25], ["O", "12k", 0.1566, 0.3132, 0.5521], ["O", "12k", 0.4977, -0.0046, 0.1494]], "relaxed_in": "r²SCAN+U (U = 2.5 eV on Fe)", "starting_structure": "a measured one from the Crystallography Open Database"}, "values": {"band_gap_in_HLE17_in_eV": 1.25, "excess_of_the_least_direct_gap_over_the_band_gap_in_HLE17_in_eV": 0.32}, "notes_on_the_results": {"notes": ["Band gap in HLE17, by VASP, on the structure and in the magnetic order that r²SCAN+U gave: 1.25 eV, from the top of the valence bands at a point near k = (0.07, 0, 0) in the majority spin to the bottom of the conduction bands at Γ in the other. At their nearest, the two edges' k-points lie 0.08 Å⁻¹ apart. The least direct gap within one spin is 1.57 eV, at a point near k = (0.21, 0, 0). Here k is in the reciprocal axes of the conventional cell.", "Band gap in r²SCAN+U itself, by our DFT code in the ground state: 1.80 eV, from the top of the valence bands at Γ in the majority spin to the bottom of the conduction bands at Γ in the other.", "Moments within atomic spheres in HLE17: Fe 3.64 to 3.89 μB (r²SCAN+U has 3.73 to 3.96), O 0.04 to 0.46 μB (r²SCAN+U has 0.03 to 0.38)."]}, "run_times": {"this_calculation": ["VASP, HLE17 ground state and band-edge search, including its r²SCAN start (64 atoms, 16 k-points, spin-polarised): 6.0 h on 16 vCPUs (AMD EPYC)."]}}